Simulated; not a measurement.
{"formula": "Cs3RbAu4", "space_group": "Pmmm", "property": "electric field gradients and quadrupole couplings", "method": {"name": "r²SCAN", "program": "dft", "known_error": "These runs use's own PAW data, which differ from the ground state's."}, "notes": ["The gradients are for atoms at rest. Vzz is the tensor's principal value of largest size. A coupling is the size of eQVzz/h, for the isotope's tabulated quadrupole moment Q (Stone, IAEA, INDC(NDS)-0833, 2021). A site's number counts its element's sites in the structure's order.", "Spin–orbit coupling is left out, which can move the gradients at and beside Au. In our tests it moved some heavy elements' by next to nothing, and Bi's in Bi₂Se₃ by over half.", "The remaining notes are on the crystal's structure and ground state.", "In an intermetallic compound, boride, carbide or silicide of a transition metal, the gap in r²SCAN can be too wide as well as too narrow."], "caution": "Some of these results are doubtful; see the notes after them.", "structure": {"cell": {"a": 4.231, "b": 5.992, "c": 11.965}, "sites": [["Cs", "1a", 0, 0, 0], ["Cs", "2r", 0, 0.5, 0.2518], ["Rb", "1c", 0, 0, 0.5], ["Au", "1f", 0.5, 0.5, 0], ["Au", "1h", 0.5, 0.5, 0.5], ["Au", "2s", 0.5, 0, 0.2583]], "relaxed_in": "r²SCAN", "starting_structure": "a calculated one from the Alexandria database"}, "values": {"sites": {"Cs1": {"Vzz_1e21_V_per_m2": -0.8, "asymmetry": 0.02, "isotope": "133Cs", "quadrupole_coupling_size_MHz": 0.066, "highest_NQR_line_MHz": 0.014}, "Cs2": {"Vzz_1e21_V_per_m2": 0.44, "asymmetry": 0.18, "isotope": "133Cs", "quadrupole_coupling_size_MHz": 0.037, "highest_NQR_line_MHz": 0.008}, "Rb": {"Vzz_1e21_V_per_m2": 0.73, "asymmetry": 0.79, "isotope": "87Rb", "quadrupole_coupling_size_MHz": 2.35, "highest_NQR_line_MHz": 1.29}, "Au1": {"Vzz_1e21_V_per_m2": 0.63, "asymmetry": 0.28, "Vzz_axis": "along b", "isotope": "197Au", "quadrupole_coupling_size_MHz": 8.28, "highest_NQR_line_MHz": 4.19}, "Au2": {"Vzz_1e21_V_per_m2": 0.43, "asymmetry": 0.82, "Vzz_axis": "along a", "isotope": "197Au", "quadrupole_coupling_size_MHz": 5.74, "highest_NQR_line_MHz": 3.18}, "Au3": {"Vzz_1e21_V_per_m2": -0.29, "asymmetry": 0.67, "Vzz_axis": "along b", "isotope": "197Au", "quadrupole_coupling_size_MHz": 3.85, "highest_NQR_line_MHz": 2.06}}}, "ground_state": {"method": "r²SCAN", "program": "dft", "energy_above_hull_meV_per_atom": 14, "magnetic_order": "none"}, "notes_on_the_results": {"notes": ["By Löwdin's projections in the DFT code, Au1's d orbitals hold 9.82 electrons, and dxy + dx²−y² − (dxz + dyz)/2 − dz² is 0.00, with z along the axis of Vzz; Au2's d orbitals hold 9.87 electrons, and dxy + dx²−y² − (dxz + dyz)/2 − dz² is 0.00, with z along the axis of Vzz; Au3's d orbitals hold 9.85 electrons, and dxy + dx²−y² − (dxz + dyz)/2 − dz² is +0.01, with z along the axis of Vzz. These counts move charge from anions to cations, so they compare only between sites with like neighbours, and to about 0.03 electron. A positive imbalance makes Vzz more positive, but uneven p orbitals, which aren't counted, often outweigh it.", "The gradient at Au1, Au2 and Au3 is less sure than the known error says. Those of linear gold(I) were 11 to 38% too small, and those of square-planar gold(III) up to 1.9 mm/s off, most of all where the measured one is near zero.", "Where the asymmetry is near 1, Vzz's sign and axis say little."]}, "run_times": {"this_property": ["r²SCAN single point with electric field gradients (8 atoms, 140 k-points): 41 s on 4 vCPUs (Intel Xeon).", "r²SCAN single point (8 atoms, 140 k-points): 25 s on 4 vCPUs (Intel Xeon).", "Together these used 4.4 vCPU-minutes."]}}